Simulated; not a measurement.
{"reaction": "[Fe(H₂O)₆]³⁺ + C₆H₄NO₂⁻ ⇌ [Fe(C₆H₄NO₂)(H₂O)₄]²⁺ + 2 H₂O", "what": "Binding of C₆H₄NO₂⁻, to give Fe(III) with 1 × picolinate, at a net charge of +2", "ligand": {"name": "picolinate", "as_a_neutral_molecule": "C₆H₅NO₂", "SMILES_without_its_movable_protons,_and_with_its_donors_numbered": "[n:1]1ccccc1C([O-:2])=[O:3]"}, "about": "An equilibrium in water at 25 °C and infinite dilution, of the sort that decides what wet etches, cleans and polishes dissolve and keep in solution. A complex here has one central atom, and is given in its lowest form found, with whatever number of bound waters that has. Ions and ligands are crossed to fill series, so many of these species would really precipitate, polymerise or react further, or form too slowly to be seen, and none of that is considered.", "series": ["Binding of C₆H₄NO₂⁻, to give M(III) with 1 × picolinate, at a net charge of +2", "Binding of L, with a charge of −1, to give Fe(III) with 1 × L, at a net charge of +2", "Binding of C₆H₄NO₂⁻, to give Fe(III) with n × picolinate, at a net charge of +3 − n"], "method": {"solvent": "There are two models of the water, both inside a continuum. The fuller one gives each solute 12 explicit outer waters, beyond any that are bound to its centre. The other has no outer waters. The continuum has no hydrogen bonds, and hydrates small or highly charged ions too weakly, so without outer waters a reaction that neutralises charge is often too favourable by many powers of ten.", "structures": "The learned potential OrbMol-v2, with a cheap continuum and corrections from DFT, searched the number of bound waters, the donors, the protons' places, the shape and the conformation. The lowest forms were then relaxed in B3LYP-D4 by PySCF, in C-PCM water with SMD's radii, with def2-SVP on H to F, def2-TZVP on heavier atoms (less the main groups' f functions), and diffuse functions on N, chalcogens and halogens. They were ranked by their free energy in ωB97M-V, the main method, less 8 kJ/mol for each bound water, which is our estimate of its gain from outer waters. The lowest was given outer waters, as were any close second and any likely form with one or two more bound waters, which may last only among outer ones. The lowest of those was then taken, by that method and the potential's vibrations, or by DFT's own where those were in doubt. It's used in every method. The model with no outer waters uses the form from which that cluster was begun, which needn't be its own lowest. Except under its clusters, a species is described below as it is with no outer waters.", "outer_waters": "The learned potential searched about 250 arrangements of the outer waters on that form, and B3LYP-D4 relaxed the whole of the likeliest cluster in which the solute keeps its protons and ligands. Its vibrations are from one-sided differences of DFT's forces, less the potential's estimate of their anharmonic error. A solute X has the chemical potential of X(H₂O)₁₂, less that of (H₂O)₁₂ at a twelfth of the liquid's concentration. One minimum so stands for the liquid's many arrangements. Bound waters may come off as it relaxes, which leaves more than 12 outer ones, and those further ones are subtracted at water's own chemical potential. The solute's conformation isn't searched again among the waters, so it may keep an inner hydrogen bond that they would really open. A free ligand, or an ion with only water's ligands, usually has the mean of two or three independent searches. Any CCSD(T) value with outer waters is ωB97M-V's, plus what CCSD(T) changes in the reaction without them, in which each proton is for this counted as H₃O⁺ less H₂O. There is none if a species has another form among the waters.", "free_energies": "All methods share the terms for nuclear motion: a rigid rotor with B3LYP-D4's unscaled harmonic vibrations, from differences of its forces, with Grimme's free-rotor entropy for modes under about 100 cm⁻¹. Small imaginary wavenumbers, which waters' nearly free turns often give, count as real. The terms include the spin's multiplicity and the symmetry number, which for a complex and its clusters is that of its donors on the nearest ideal polyhedron, halved if it's chiral and its ligand isn't. A linear complex has the whole molecule's, if that is larger. Other forms, conformers and orbital degeneracy aren't counted. Solutes are at 1 mol/L, and water is the pure liquid.", "stand_ins": "So it searched again, with a closed-shell element standing in for the centre, for the forms of [Fe(C₆H₄NO₂)(H₂O)₄]²⁺. DFT relaxed both results with the real element, and the second was taken if it was clearly lower or a new form.", "energies": "Final energies are single points by PySCF, in the def2-TZVPD basis with density fitting, in SMD's continuum of water at 25 °C, with SMD18's radii for Br and I and at least 2 Å for each metal. Elements past Kr have def2's scalar-relativistic core potentials, and there is no other relativity, no spin–orbit coupling and no counterpoise correction. The second continuum is C-PCM, with 1.2 times the van der Waals radii (1.32 Å for H, and at least 2.4 Å for metals) and no surface tensions. The values in a vacuum are on the same structures. There most ions with two or more negative charges don't bind their last electrons, which only the basis holds in. Open shells are unrestricted. Several fillings of the centre's open shell were tried where its levels lie close.", "water": "With outer waters, a water molecule's chemical potential is the step from (H₂O)₁₂ to (H₂O)₁₃, by the means of about 16 searches of each. Without them, it's that of one molecule in the continuum, at 55.34 mol/L.", "properties": "Charges, spins and Wiberg's bond orders are of ωB97M-V's orbitals in SMD, in intrinsic atomic orbitals that are built on the free atoms' Hartree–Fock orbitals. The frontier levels are that calculation's too, where the lowest empty one is often a diffuse state, and the dipole is about the centre of mass.", "tests": "Of 464 species that were searched again with twice the starts, 13 came out over 14 kJ/mol lower with outer waters, which is 2.5 powers of ten in a constant, and 13 as much higher. The largest fall was 25 kJ/mol. Of 925 searches of outer waters on ions that had several, 1 ended over 25 kJ/mol above their middle one, or the lower of two. Such a stray is left out, but wouldn't be noticed in a complex with a ligand, which nearly always has only one. In 189 reactions with no outer waters, ωB97M-V/def2-QZVPPD was 2.9 kJ/mol from the main method on average (4.2% of their free energies' mean size). In 189 reactions with no outer waters, ωB97M-V by Psi4 was 0.9 kJ/mol from the main method on average (1.3% of their free energies' mean size).", "runs": "The runs below include those on rival forms, whose warnings needn't apply to the forms that are used."}, "results": [{"model": "with 12 outer waters", "equation": "[Fe(H₂O)₆]³⁺ + C₆H₄NO₂⁻ ⇌ [Fe(C₆H₄NO₂)(H₂O)₄]²⁺ + 2 H₂O", "known_error": "Against 553 binding constants that were measured, or follow from measured constants, ωB97M-V's values with 12 outer waters were 2.5 powers of ten off on average (50% of their mean size), with a mean error of +1.8. The other methods' average misses were: PBE0-D3(BJ) 3.3, r²SCAN-D4 2.9, CCSD(T) 2.5 (on 131). Between like-charged cases that differ only in the ion or the ligand, the 2741 changes were off by 67% of their measured mean size, and 92% of the 1754 of a power of ten or more had the right sign. Within one oxidation state, the 2708 changes were off by 67% of their measured mean size, and 92% of the 1736 of a power of ten or more had the right sign. The check of ωB97M-V, whose marks were 2 powers of ten, 50% and 85%, was missed. For the 172 with a ligand that we class, like this one, as binding by two donors, the mean error was +2.3, with a standard deviation of 1.8. For the 51 with this case's charges, the mean error was +0.3, with a standard deviation of 2.1. For the 19 with this ion, the mean error was +2.4, with a standard deviation of 4.2. For the 3 with this ligand, the mean error was +1.9.", "scatter": "Independent searches of one solute's outer waters scatter by about 6 kJ/mol, which here is a standard deviation of about 1.3 in the value.", "log₁₀ K of binding": {"ωB97M-V": 9.2, "PBE0-D3(BJ)": 11.2, "r²SCAN-D4": 9.8}, "agreement": "The 3 methods agree in sign, and span 2.0, or 22% of ωB97M-V's value. They share the structures and the model of the water, whose errors aren't in that spread."}, {"model": "with no outer waters", "equation": "[Fe(H₂O)₆]³⁺ + C₆H₄NO₂⁻ ⇌ [Fe(C₆H₄NO₂)(H₂O)₄]²⁺ + 2 H₂O", "known_error": "Against 553 binding constants that were measured, or follow from measured constants, ωB97M-V's values with no outer waters were 9.3 powers of ten off on average (185% of their mean size), with a mean error of +9.3. The other methods' average misses were: PBE0-D3(BJ) 10.0, r²SCAN-D4 10.1, LC-ωPBE-D3(BJ) 10.4, CCSD(T) 9.1 (on 188). Between like-charged cases that differ only in the ion or the ligand, the 2741 changes were off by 121% of their measured mean size, and 93% of the 1754 of a power of ten or more had the right sign. Within one oxidation state, the 2708 changes were off by 120% of their measured mean size, and 93% of the 1736 of a power of ten or more had the right sign. The check of ωB97M-V, whose marks were 2 powers of ten, 50% and 85%, was missed. For the 172 with a ligand that we class, like this one, as binding by two donors, the mean error was +9.8, with a standard deviation of 4.6. For the 51 with this case's charges, the mean error was +10.5, with a standard deviation of 5.4. For the 19 with this ion, the mean error was +18.2, with a standard deviation of 9.7. For the 3 with this ligand, the mean error was +7.0.", "log₁₀ K of binding": {"ωB97M-V": 19.7, "PBE0-D3(BJ)": 21.2, "r²SCAN-D4": 21.3, "LC-ωPBE-D3(BJ)": 21.6}, "agreement": "The 4 methods agree in sign, and span 1.9, or 10% of ωB97M-V's value. They share the structures and the model of the water, whose errors aren't in that spread.", "in_another_continuum": {"ωB97M-V in C-PCM": 28.2}}], "free_energy's_parts_kJ_per_mol": {"ωB97M-V energy in a vacuum": -1374.4, "ωB97M-V SMD solvation": 1270.2, "B3LYP-D4 nuclear motion, with spin and symmetry": -8.1, "total with no outer waters": -112.3, "ωB97M-V change to the model with outer waters": 60.0, "total with 12 outer waters": -52.2}, "species": [{"species": "[Fe(H₂O)₆]³⁺", "spin": "sextet", "spins_tried": ["sextet"], "ωB97M-V_⟨S²⟩": 8.754, "coordination_number": 6, "shape": "octahedral", "bonds_to_the_centre": [{"donor": "H₂O", "B3LYP-D4_lengths_Å": [2.031, 2.032, 2.033, 2.034, 2.035, 2.036], "ωB97M-V_bond_orders": [0.27, 0.26, 0.27, 0.27, 0.27, 0.27]}], "ωB97M-V_charges_e": {"Fe": 2.03, "H₂O, on average": 0.16}, "ωB97M-V_spin_on_the_centre": 4.42, "most_positive_proton": {"on": "O", "ωB97M-V_charge_e": 0.46, "B3LYP-D4_bond_length_Å": 0.974}, "ωB97M-V_levels_eV": {"highest filled": -12.939, "lowest empty": -2.692}, "ωB97M-V_dipole_D": 3.85, "ωB97M-V_SMD_solvation_energy_kJ_per_mol": -1959.8, "B3LYP-D4_zero_point_energy_kJ_per_mol": 389.2, "symmetry_number": 24, "searched": {"relaxations by the learned potential": 264, "constitutions ranked by DFT": 7, "forms that DFT began to relax": 4}, "its_clusters_with_outer_waters": [{"hydrogen_bonds_given_to_the_outer_waters": 12, "hydrogen_bonds_taken_from_them": 2, "ωB97M-V_charge_on_them_e": 1.03, "B3LYP-D4_bonds_to_the_centre_Å": {"H₂O": [2.023, 2.024, 2.038, 2.044, 2.055, 2.057]}, "ωB97M-V_chemical_potential_less_that_with_no_outer_waters_kJ_per_mol": -102.1}, {"hydrogen_bonds_given_to_the_outer_waters": 12, "hydrogen_bonds_taken_from_them": 1, "ωB97M-V_charge_on_them_e": 1.04, "B3LYP-D4_bonds_to_the_centre_Å": {"H₂O": [2.01, 2.022, 2.025, 2.03, 2.066, 2.083]}, "ωB97M-V_chemical_potential_less_that_with_no_outer_waters_kJ_per_mol": -101.3}, {"hydrogen_bonds_given_to_the_outer_waters": 12, "hydrogen_bonds_taken_from_them": 1, "ωB97M-V_charge_on_them_e": 1.06, "B3LYP-D4_bonds_to_the_centre_Å": {"H₂O": [2.021, 2.022, 2.025, 2.046, 2.066, 2.074]}, "ωB97M-V_chemical_potential_less_that_with_no_outer_waters_kJ_per_mol": -102.6}]}, {"species": "C₆H₄NO₂⁻", "spin": "singlet", "ωB97M-V_most_negative_donor's_charge_e": -0.77, "ωB97M-V_levels_eV": {"highest filled": -9.471, "lowest empty": 0.878}, "ωB97M-V_dipole_D": 15.02, "ωB97M-V_SMD_solvation_energy_kJ_per_mol": -305.9, "B3LYP-D4_zero_point_energy_kJ_per_mol": 238.0, "symmetry_number": 1, "searched": {"relaxations by the learned potential": 176, "constitutions ranked by DFT": 1, "forms that DFT began to relax": 3}, "its_clusters_with_outer_waters": [{"hydrogen_bonds_given_to_the_outer_waters": 0, "hydrogen_bonds_taken_from_them": 5, "ωB97M-V_charge_on_them_e": -0.36, "ωB97M-V_chemical_potential_less_that_with_no_outer_waters_kJ_per_mol": -7.6}, {"hydrogen_bonds_given_to_the_outer_waters": 0, "hydrogen_bonds_taken_from_them": 6, "ωB97M-V_charge_on_them_e": -0.41, "ωB97M-V_chemical_potential_less_that_with_no_outer_waters_kJ_per_mol": -10.1}, {"hydrogen_bonds_given_to_the_outer_waters": 0, "hydrogen_bonds_taken_from_them": 5, "ωB97M-V_charge_on_them_e": -0.38, "ωB97M-V_chemical_potential_less_that_with_no_outer_waters_kJ_per_mol": -8.5}]}, {"species": "[Fe(C₆H₄NO₂)(H₂O)₄]²⁺", "spin": "sextet", "spins_tried": ["sextet"], "ωB97M-V_⟨S²⟩": 8.755, "coordination_number": 6, "shape": "octahedral", "opposite_each_other": ["H₂O and H₂O", "H₂O and carboxyl O of C₆H₄NO₂", "H₂O and ring N of C₆H₄NO₂"], "bonds_to_the_centre": [{"donor": "carboxyl O of C₆H₄NO₂", "B3LYP-D4_lengths_Å": [1.935], "ωB97M-V_bond_orders": [0.42]}, {"donor": "ring N of C₆H₄NO₂", "B3LYP-D4_lengths_Å": [2.109], "ωB97M-V_bond_orders": [0.29]}, {"donor": "H₂O", "B3LYP-D4_lengths_Å": [2.065, 2.074, 2.074, 2.076], "ωB97M-V_bond_orders": [0.23, 0.22, 0.24, 0.23]}], "ωB97M-V_charges_e": {"Fe": 1.95, "C₆H₄NO₂": -0.52, "H₂O, on average": 0.14}, "ωB97M-V_spin_on_the_centre": 4.36, "most_positive_proton": {"on": "O", "ωB97M-V_charge_e": 0.453, "B3LYP-D4_bond_length_Å": 0.973}, "ωB97M-V_levels_eV": {"highest filled": -10.36, "lowest empty": -2.162}, "ωB97M-V_dipole_D": 20.84, "ωB97M-V_SMD_solvation_energy_kJ_per_mol": -933.9, "B3LYP-D4_zero_point_energy_kJ_per_mol": 507.5, "symmetry_number": 1, "searched": {"relaxations by the learned potential": 660, "constitutions ranked by DFT": 81, "forms that DFT began to relax": 22}, "other_forms": [{"form": "[Fe(C₆H₅NO₂)(OH)(H₂O)₄]²⁺", "spin": "sextet", "shape": "octahedral", "donors": {"carboxyl O of C₆H₅NO₂": 1, "H₂O": 4, "OH": 1}, "the_ligands'_movable_protons_are_on": {"ring N": 1}, "free_energy_above_it_with_no_outer_waters_kJ_per_mol": {"ωB97M-V": 7.4, "PBE0-D3(BJ)": 8.4, "r²SCAN-D4": -1.9, "LC-ωPBE-D3(BJ)": 10.9}}, {"form": "[Fe(C₆H₅NO₂)(OH)(H₂O)₃]²⁺", "spin": "sextet", "shape": "octahedral", "donors": {"carboxyl O of C₆H₅NO₂": 2, "H₂O": 3, "OH": 1}, "the_ligands'_movable_protons_are_on": {"ring N": 1}, "free_energy_above_it_with_no_outer_waters_kJ_per_mol": {"ωB97M-V": 21.1, "PBE0-D3(BJ)": 22.8, "r²SCAN-D4": 13.4, "LC-ωPBE-D3(BJ)": 20.5}}], "B3LYP-D4_harmonic_wavenumbers_cm⁻¹": "48 59 81 104 110 136 143 149 156 163 174 182 189 199 204 220 276 290 317 340 354 366 405 420 426 438 442 456 465 542 639 655 663 675 685 701 718 777 839 855 936 1012 1045 1053 1067 1112 1154 1178 1300 1308 1372 1471 1506 1576 1577 1587 1589 1625 1652 1707 3212 3224 3232 3234 3717 3718 3720 3724 3795 3796 3796 3797", "B3LYP-D4_atoms_Å": "Fe 0.000 0.000 0.000; N -1.896 0.923 -0.017; C -2.162 2.228 -0.151; C -3.476 2.699 -0.139; C -4.522 1.788 0.015; C -4.231 0.426 0.152; C -2.899 0.033 0.131; C -2.448 -1.399 0.267; O -1.149 -1.541 0.226; O -3.235 -2.325 0.402; H -1.309 2.899 -0.268; H -3.665 3.768 -0.249; H -5.558 2.132 0.027; H -5.015 -0.321 0.274; O 1.092 1.751 -0.061; O 0.212 0.219 2.052; O 1.665 -1.226 -0.169; O 0.006 0.031 -2.076; H 2.532 -0.853 0.067; H 1.093 2.259 -0.891; H 1.081 0.475 2.408; H 0.848 -0.180 -2.516; H -0.365 0.804 -2.538; H 1.019 2.396 0.665; H -0.102 -0.529 2.589; H 1.619 -2.108 0.240", "forms_compared_with_outer_waters": {"about": "Each is from its own search, and as DFT left it. Their free energies are by ωB97M-V and the learned potential's vibrations, and are unsure by about 10 kJ/mol. ", "forms": [{"form": "[Fe(C₆H₄NO₂)(H₂O)₄]²⁺", "spin": "sextet", "shape": "octahedral", "donors": {"ring N of C₆H₄NO₂": 1, "carboxyl O of C₆H₄NO₂": 1, "H₂O": 4}, "free_energy_kJ_per_mol": 0}, {"form": "[Fe(C₆H₅NO₂)(OH)(H₂O)₄]²⁺", "spin": "sextet", "shape": "octahedral", "donors": {"carboxyl O of C₆H₅NO₂": 1, "H₂O": 4, "OH": 1}, "the_ligands'_movable_protons_are_on": {"ring N": 1}, "free_energy_kJ_per_mol": 17}]}, "its_clusters_with_outer_waters": [{"hydrogen_bonds_given_to_the_outer_waters": 8, "hydrogen_bonds_taken_from_them": 2, "ωB97M-V_charge_on_them_e": 0.64, "B3LYP-D4_bonds_to_the_centre_Å": {"carboxyl O of C₆H₄NO₂": [1.97], "ring N of C₆H₄NO₂": [2.157], "H₂O": [2.039, 2.039, 2.046, 2.056]}, "ωB97M-V_chemical_potential_less_that_with_no_outer_waters_kJ_per_mol": -68.8}], "the_first_cluster's_B3LYP-D4_atoms_Å": "Fe 0.000 0.000 0.000; N -1.965 0.840 -0.296; C -2.289 2.133 -0.385; C -3.618 2.538 -0.530; C -4.621 1.569 -0.574; C -4.270 0.218 -0.474; C -2.925 -0.103 -0.339; C -2.410 -1.514 -0.224; O -1.120 -1.606 -0.221; O -3.166 -2.483 -0.128; H -1.469 2.851 -0.337; H -3.852 3.601 -0.604; H -5.668 1.859 -0.685; H -5.018 -0.574 -0.501; O 0.832 1.857 0.294; O -0.330 0.019 2.019; O 1.645 -1.175 0.259; O 0.445 0.248 -1.974; H 2.366 -1.275 -0.429; H 1.480 2.146 -0.400; H 0.269 0.641 2.519; H 0.711 -0.552 -2.518; H 1.114 0.964 -2.147; H 1.200 2.008 1.208; H -0.357 -0.860 2.493; H 1.989 -1.427 1.165; O -0.319 -2.359 3.205; H -0.782 -3.044 2.646; H -0.697 -2.428 4.095; O 1.248 -1.863 -3.347; H 0.689 -2.665 -3.143; H 1.280 -1.784 -4.313; O 3.446 0.312 3.786; H 4.297 0.453 3.345; H 3.110 -0.545 3.430; O 1.400 1.838 2.874; H 1.162 2.561 3.504; H 2.202 1.377 3.230; O 4.578 0.922 -2.161; H 4.233 0.011 -1.993; H 5.210 1.090 -1.445; O -0.192 -3.996 -2.597; H 0.146 -4.065 -1.671; H -1.131 -3.771 -2.504; O 3.380 -1.513 -1.705; H 2.711 -1.729 -2.403; H 3.946 -2.296 -1.623; O 0.722 3.838 4.626; H -0.208 3.793 4.899; H 0.820 4.726 4.245; O -1.426 -4.183 1.542; H -2.089 -3.724 0.989; H -0.628 -4.225 0.967; O 2.331 -1.966 2.688; H 1.422 -2.214 2.993; H 2.852 -2.783 2.705; O 2.252 2.225 -1.935; H 3.165 1.833 -2.024; H 2.227 3.020 -2.487; O 0.840 -3.973 -0.056; H 1.654 -4.470 0.116; H 1.079 -3.029 0.047"}], "run_times": ["a search by a learned potential (OrbMol-v2, with a cheap continuum), with single points by B3LYP-D4 in C-PCM water in PySCF, 3 runs (3 to 22 atoms): 18 to 140 s each on 8 vCPUs (AMD EPYC, Intel Xeon).", "relaxation of the likeliest forms by B3LYP-D4 in C-PCM water, in PySCF (22 atoms): 554 s on 8 vCPUs (AMD EPYC).", "a search by a learned potential (OrbMol-v2, with a cheap continuum), with single points and forces by B3LYP-D4 in C-PCM water in PySCF (22 atoms): 166 s on 8 vCPUs (AMD EPYC).", "relaxation of the likeliest forms by B3LYP-D4 in C-PCM water, in PySCF, 2 runs (3 to 13 atoms): 17 to 186 s each on 4 vCPUs (AMD EPYC).", "vibrations by B3LYP-D4 in C-PCM water, in PySCF, 2 runs (3 to 13 atoms): 5 to 374 s each on 4 vCPUs (AMD EPYC).", "def2-TZVPD single points in PySCF, in four functionals in SMD water, and in ωB97M-V also in C-PCM and a vacuum, 5 runs (3 to 22 atoms): 11 to 854 s each on 4 vCPUs (AMD EPYC).", "vibrations by B3LYP-D4 in C-PCM water, in PySCF, 3 runs (19 to 26 atoms): 302 to 1,175 s each on 16 vCPUs (AMD EPYC, Intel Xeon).", "a search of outer waters by a learned potential (OrbMol-v2, with a cheap continuum), 8 runs (49 to 65 atoms): 709 to 1,847 s each on 32 vCPUs (AMD EPYC, Intel Xeon).", "relaxation with outer waters by B3LYP-D4 in C-PCM water, in PySCF, 6 runs (49 to 55 atoms): 601 to 1,444 s each on 16 vCPUs (AMD EPYC, Intel Xeon).", "vibrations with outer waters by B3LYP-D4 in C-PCM water, in PySCF, 20 runs (49 to 62 atoms): 1,130 to 3,726 s each on 32 vCPUs (AMD EPYC, Intel Xeon).", "def2-TZVPD single points in PySCF, in three functionals in SMD water, 6 runs (49 to 55 atoms): 785 to 1,897 s each on 16 vCPUs (AMD EPYC, Intel Xeon).", "a search by a learned potential (OrbMol-v2, with a cheap continuum), with single points and forces by B3LYP-D4 in C-PCM water in PySCF, 2 runs (32 atoms): 2,444 to 2,868 s each on 16 vCPUs (AMD EPYC).", "relaxation of the likeliest forms by B3LYP-D4 in C-PCM water, in PySCF, 3 runs (29 atoms): 1,606 to 3,220 s each on 16 vCPUs (Intel Xeon).", "a search by a learned potential (OrbMol-v2, with a cheap continuum and a closed-shell stand-in for the centre), with single points and forces by B3LYP-D4 in C-PCM water in PySCF (29 atoms): 2,190 s on 16 vCPUs (Intel Xeon).", "def2-TZVPD single points in PySCF, in four functionals in SMD water, and in ωB97M-V also in C-PCM and a vacuum, 5 runs (26 to 29 atoms): 1,135 to 1,555 s each on 8 vCPUs (AMD EPYC).", "vibrations by B3LYP-D4 in C-PCM water, in PySCF (29 atoms): 1,183 s on 32 vCPUs (Intel Xeon).", "relaxation with outer waters by B3LYP-D4 in C-PCM water, in PySCF, 2 runs (62 to 65 atoms): 1,539 to 1,961 s each on 32 vCPUs (AMD EPYC).", "def2-TZVPD single points in PySCF, in three functionals in SMD water, 2 runs (62 to 65 atoms): 1,816 to 2,024 s each on 32 vCPUs (AMD EPYC)."]}